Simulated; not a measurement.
{"formula": "GeO", "space_group": "Pmn2_1", "property": "second-order optical susceptibility", "method": {"name": "r²SCAN perturbation theory to third order, for the electrons at low frequency with the ions held, on the structure from r²SCAN+rVV10", "program": "The DFT code, with our own scripts for the figures over directions", "known_error": "In our tests on CdTe, ZnGeP₂, GaAs and ZnO, whose gaps in r²SCAN are under 1.5 eV, the largest entries were 1.2, 1.2, 1.35 and 3.2 times those measured with infrared light (ZnO's by Zu et al., arXiv:2304.14532), and a smaller entry was far rougher."}, "notes": ["The response has local fields but no excitons, and keeps r²SCAN's own gap, which is about 1.4 eV on its k-mesh, though a mesh can miss the band edges.", "d is half of χ⁽²⁾, in Voigt's notation with x, y and z along a, b and c. Symmetry, and Kleinman's at low frequency, gives the entries that aren't listed, and all change sign in the inverted crystal.", "A powder's d is Kurtz and Perry's root mean square over orientations, which ignores phase matching. The largest d is a size, without its sign.", "The remaining notes are on the crystal's structure and ground state.", "The gap in r²SCAN+rVV10 is typically 20 to 30% too narrow, by our tests."], "caution": "The crystal's structure or ground state is in some doubt; see the notes after the results.", "values": {"powder_d_pm_per_V": 18.4, "largest_d_with_pump_and_harmonic_polarised_alike_pm_per_V": 30.9, "light_polarised_for_that_d": "at θ = 41° from z and φ = 90° from x", "d_pm_per_V": {"d33": 25.2, "d32": 20.6, "d31": -5.83}, "refractive_indices_for_light_polarised": {"along a": 2.581, "along b": 2.32, "along c": 2.56}, "miller_ratio_pm_per_V": 0.131}, "measured": ["Measured on GeO (amorphous): refractive index 1.78."], "structure": {"cell": {"a": 2.962, "b": 4.49, "c": 4.608}, "sites": [["Ge", "2a", 0, 0.2353, 0], ["O", "2a", 0, 0.988, 0.3402]], "relaxed_in": "r²SCAN+rVV10", "starting_structure": "a calculated one from the Alexandria database"}, "ground_state": {"method": "r²SCAN+rVV10", "program": "dft", "energy_above_hull_meV_per_atom": 212, "magnetic_order": "none"}, "notes_on_the_results": {"notes": ["Miller's ratio is the powder's d over the cube of the mean linear susceptibility. The run bounds its own numerical error at 0.05 pm/V in an entry of d.", "The remaining notes are on the crystal's structure and ground state.", "Another structure of this formula, one built by analogy with a form of PbO, in space group Pca2_1, lies 42 meV per atom below the crystal."]}, "run_times": {"this_property": ["r²SCAN DFPT Raman tensors and χ⁽²⁾ with their ground state (4 atoms, 200 k-points, 1,134-point k-mesh for the density and further k-points of its own for the field's response): 86 s on 16 vCPUs (Intel Xeon)."]}}